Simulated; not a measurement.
{"formula": "Co3OF5", "space_group": "P-1", "property": "effective masses", "method": {"name": "r²SCAN+U without spin–orbit coupling or phonons, as the bare bands' conductivity masses, averaged over each edge's carriers at 300 K", "program": "The DFT code and BoltzTraP2 26.3.1"}, "notes": ["A carrier's mass is the harmonic mean over directions.", "The distance to the next band is the least at one k-point, among the states within 0.1 eV of the edge.", "A density-of-states mass is that of one band with both spins which would hold as many carriers.", "The moments are held in their order, which a real crystal may have lost at 300 K. Another order, even of nearly the same energy, can halve or double a heavy mass.", "Values are capped at 50 mₑ. A heavier mass is only rough, and the interpolation's noise can make it far too light.", "These masses can depend strongly on the U, and with the same U two codes differed by a quarter in one of our tests. Real carriers in such a crystal may hop as small polarons, which are left out.", "Coordinates of k are in the reciprocal axes of the conventional cell.", "The remaining notes are on the crystal's structure and ground state.", "In our tests on five chlorides and bromides, the gap in r²SCAN with a U was up to 1.5 eV too narrow. We have tested no fluoride, whose gap may be several eV too narrow.", "r²SCAN+U can choose the wrong magnetic order, or give one to a crystal that really has none."], "caution": "Some of these results are doubtful; see the notes after them.", "values": {"electron_mass_mₑ": 7.8, "electron_masses_by_direction_mₑ": {"at 17° from [1−10]": 4.0, "at 10° from c": 11, "at 20° from [110]": 26}, "electron_density_of_states_mass_mₑ": 5.1, "effective_density_of_conduction_states_at_300_K_per_cm3": 2.9e+20, "conduction_bottom_at": "zone-boundary point k = (0, 0.5, 0.5)", "distance_to_the_next_conduction_band_of_its_spin_eV": 0.04, "distance_to_the_conduction_bottom_of_the_other_spin_eV": 2.25, "hole_mass_mₑ": 13, "hole_masses_by_direction_mₑ": {"at 2° from [10−1]": 5.9, "at 7° from the normal to the ac plane": 22, "at 16° from [101]": "over 50"}, "hole_density_of_states_mass_mₑ": 9.4, "effective_density_of_valence_states_at_300_K_per_cm3": 7.2e+20, "valence_top_at": "zone-boundary point k = (0, 0.5, 0)", "distance_to_the_next_valence_band_of_its_spin_eV": 0.02, "distance_to_the_valence_top_of_the_other_spin_eV": 0.1}, "structure": {"cell": {"a": 5.579, "b": 5.625, "c": 7.393, "alpha": 72.1, "beta": 72.54, "gamma": 69.96}, "sites": [["Co", "1a", 0, 0, 0], ["Co", "1b", 0, 0, 0.5], ["Co", "2i", 0.326, 0.327, 0.1728], ["Co", "2i", 0.3706, 0.2989, 0.6667], ["O", "2i", 0.3557, 0.9694, 0.3333], ["F", "2i", 0.0598, 0.6135, 0.6669], ["F", "2i", 0.1076, 0.1065, 0.6998], ["F", "2i", 0.2324, 0.2376, 0.9598], ["F", "2i", 0.3063, 0.6931, 0.003], ["F", "2i", 0.4293, 0.4371, 0.3717]], "relaxed_in": "r²SCAN+U (U = 2.3 eV on Co)", "starting_structure": "a calculated one from the Materials Project"}, "ground_state": {"method": "r²SCAN+U", "program": "dft", "energy_above_hull_meV_per_atom": 43, "magnetic_order": "ferrimagnetic", "kind_of_order_is_decided_in_this_method": false}, "notes_on_the_results": {"notes": ["Holes, whose edge lies at the zone-boundary point k = (0, 0.5, 0): 5.92 mₑ at 2° from [10−1], 22.1 at 7° from the normal to the ac plane and 83 at 16° from [101], with a harmonic mean of 13.3. Their density-of-states mass, that of one band with both spins which would hold as many carriers as all their valleys do, is 9.36 mₑ. At the edge's own wavevector, the next band of its spin lies 0.15 eV lower. Among the states within 0.1 eV of the edge, that vertical distance falls to about 0.02 eV. The other spin's edge lies about 0.10 eV lower.", "HSE06 puts the valence top at Γ, so the holes' masses may differ from these.", "The gap of these bands, 1.31 eV, is well under HSE06's, 2.45, but HSE06 can overstate the gaps of such compounds, so either may be the nearer."], "on_the_method": {"known_error": "We have no test on magnets or on bands as narrow as its electrons' and holes', whose masses depend strongly on the functional and the U, and whose real carriers often hop as small polarons."}}, "run_times": {"this_property": ["r²SCAN+U single point with band energies, 4 runs (18 atoms, 210 k-points, spin-polarised): from 39 s (bands at 146 k-points) to 66 s (bands at 320 k-points) on 16 vCPUs (AMD EPYC), summing to 3.4 min.", "BoltzTraP2, band interpolation and Boltzmann transport (18 atoms, 13 bands, 410 irreducible k-points): 7 s on 4 vCPUs (Intel Xeon).", "Together these used 55 vCPU-minutes."]}}